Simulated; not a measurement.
{"formula": "CrPdPt6", "space_group": "P4/mmm", "property": "Bader charges", "method": {"name": "r²SCAN, with Bader's analysis of the density", "program": "our DFT code", "known_error": "In our tests on over 100 crystals, our DFT code's and VASP's mean charges of an element differed by 0.01 e in the median, and by about 0.3 e at most, in perchlorates, where our DFT code's match a calculation with all the electrons."}, "notes": ["Sites are numbered by element in the order of the structure's list, and are given only where an element's atoms differ by 0.05 e or more.", "A Bader charge is not an oxidation state: in a salt it's usually smaller, and in an alloy it also counts how the atoms share the space.", "Our own script averages the atoms' charges, and gives any maximum of the density on a bond between two like atoms of a non-metal or metalloid to those atoms.", "Electrons between the atoms, as in an electride, count as an atom's unless the density has a maximum there.", "The values leave out spin–orbit coupling.", "The remaining notes are on the crystal's structure and ground state.", "r²SCAN can give a metal moments that are too large, or that the real one lacks, and can choose the wrong order."], "structure": {"cell": {"a": 3.91, "c": 7.836}, "sites": [["Cr", "1a", 0, 0, 0], ["Pd", "1b", 0, 0, 0.5], ["Pt", "1c", 0.5, 0.5, 0], ["Pt", "1d", 0.5, 0.5, 0.5], ["Pt", "4i", 0, 0.5, 0.243]], "relaxed_in": "r²SCAN", "starting_structure": "a calculated one from the Open Quantum Materials Database"}, "values": {"mean_charges_e": {"Cr": 1.23, "Pd": 0.15, "Pt": -0.23}, "charges_of_unlike_sites_e": {"Pt1": -0.3, "Pt2": -0.12, "Pt3": -0.24}, "mean_basin_volumes_Å3": {"Cr": 9.2, "Pd": 13.7, "Pt": 16.1}}, "ground_state": {"method": "r²SCAN", "program": "our DFT code", "energy_above_hull_meV_per_atom": 0, "magnetic_order": "antiferromagnetic"}, "run_times": {"this_property": ["Our DFT code, r²SCAN single point with Bader charges (16 atoms, 392 k-points, spin-polarised): 47 s on 16 vCPUs (AMD EPYC)."]}}